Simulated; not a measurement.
{"formula": "Cu4Au4In", "space_group": "I4/m", "property": "orbital make-up of the electronic states", "method": {"name": "r²SCAN, with Löwdin's projections of the states", "program": "our DFT code", "known_error": "In our tests on 61 crystals, our DFT code and VASP agreed within 0.05 eV on a centre and 1 point on a share nine times in ten, but another choice of orbitals often changes a share by 10 to 60% of itself, and typically moves a centre by 0.1 eV, or by 0.3 for an early metal's d and 0.7 for a metal's p."}, "notes": ["Our DFT code projects the states on free atoms' orbitals, made orthogonal by Löwdin's method, and our own script averages over energy, so counts and shares are approximate.", "A shell's centre is the mean energy of the middle 80% of its filled states, over all its element's atoms, and its marks are the means around their 10% and 90% points. Its count includes its share of the bonds, so a formally empty shell has one too.", "Energies are from the Fermi level, and states are counted down to −12 eV, or −17 for In 5s and In 5p. A shell may have gaps between its marks, so its centre is a mean and needn't be a level. Weight in a distant band can pull a mark far out, and the centre too.", "Densities of states are of both spins, and are converged to about 5%, except beside narrow peaks and in dips. Those at the Fermi level are averaged over about 0.1 eV, so beside a steep edge they take in its tail.", "These states are calculated without spin–orbit coupling, which would split Au 5d and In 5p."], "caution": "Some of these results are doubtful; see the notes after them.", "structure": {"cell": {"a": 8.032, "c": 4.344}, "sites": [["Cu", "8h", 0.0387, 0.3584, 0], ["Au", "8h", 0.2901, 0.6379, 0], ["In", "2a", 0, 0, 0]], "relaxed_in": "r²SCAN", "starting_structure": "a calculated one from the Alexandria database"}, "values": {"filled_shells": {"Cu 3d": {"electrons_per_atom": 9.8, "centre_eV": -2.7, "lower_mark_eV": -4.5, "upper_mark_eV": -1.8}, "Au 5d": {"electrons_per_atom": 9.7, "centre_eV": -4.87, "lower_mark_eV": -6.4, "upper_mark_eV": -2.6}, "In 5s": {"electrons_per_atom": 1.4, "centre_eV": -5.75, "lower_mark_eV": -9.0, "upper_mark_eV": -0.9}, "In 5p": {"electrons_per_atom": 2.5, "centre_eV": -3.99, "lower_mark_eV": -7.5, "upper_mark_eV": -0.5}}, "states_at_the_fermi_level_per_eV_per_atom": 0.22, "mean_states_per_eV_per_atom_in_ranges_from_the_fermi_level": {"−1.5 to 0 eV": 0.34, "−0.3 to 0 eV": 0.24, "0 to 0.3 eV": 0.26, "0 to 1.5 eV": 0.26}, "shares_at_the_fermi_level_percent": {"In 5p": 17, "Cu 3d": 16, "Au 5d": 12, "In 5s": 6, "the rest": 49}, "states_at_the_fermi_level_per_eV_per_atom_of_its_element": {"Cu 3d": 0.077, "Au 5d": 0.06, "In 5s": 0.12, "In 5p": 0.33}}, "ground_state": {"method": "r²SCAN", "program": "our DFT code", "energy_above_hull_meV_per_atom": 63, "magnetic_order": "none"}, "notes_on_the_results": {"notes": ["Within 1.5 eV of the Fermi level the density of states, per eV and atom and averaged over about 0.1 eV, is highest (0.51) at the lower end of that range. Within 1.5 eV of the Fermi level it is lowest (0.22) at the Fermi level.", "The rest of the states lies in shells that aren't named, such as most elements' outer s, or in no orbital, as between the atoms. At the Fermi level it is so large that the named shells are a poor description. Most metals' empty p shells aren't projected on, so their neighbours' counts and shares take in part of that weight."]}, "run_times": {"this_property": ["Our DFT code, r²SCAN single point with density of states (9 atoms, 9×9×9 k-mesh, 17×17×17 k-mesh for the density of states): 77 s on 16 vCPUs (Intel Xeon)."]}}